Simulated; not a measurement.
{"reaction": "[Cr(C₂H₈NO)(OH)(H₂O)₄]³⁺ ⇌ [Cr(C₂H₆NO)(H₂O)₄]²⁺ + H₂O + H⁺", "what": "Loss of a proton from Cr(III) with 1 × ethanolamine, at a net charge of +3", "ligand": {"name": "ethanolamine", "as_a_neutral_molecule": "C₂H₇NO", "SMILES_without_its_movable_protons,_and_with_its_donors_numbered": "[NH2:1]CC[O-:2]"}, "about": "An equilibrium in water at 25 °C and infinite dilution, of the sort that decides what wet etches, cleans and polishes dissolve and keep in solution. A complex here has one central atom, and is given in its lowest form found, with whatever number of bound waters that has. Ions and ligands are crossed to fill series, so many of these species would really precipitate, polymerise or react further, or form too slowly to be seen, and none of that is considered.", "series": ["Loss of a proton from M(III) with 1 × ethanolamine, at a net charge of +3", "Loss of a proton from Cr(III) with 1 × L, at a net charge of +3", "Loss of a proton from Cr(III) with n × ethanolamine, at a net charge of +3", "Loss of a proton from Cr(III) with 1 × ethanolamine, at a net charge of q"], "method": {"solvent": "There are two models of the water, both inside a continuum. The fuller one gives each solute 12 explicit outer waters, beyond any that are bound to its centre. The other has no outer waters. The continuum has no hydrogen bonds, and hydrates small or highly charged ions too weakly, so without outer waters a reaction that neutralises charge is often too favourable by many powers of ten.", "structures": "The learned potential OrbMol-v2, with a cheap continuum and corrections from DFT, searched the number of bound waters, the donors, the protons' places, the shape and the conformation. The lowest forms were then relaxed in B3LYP-D4 by PySCF, in C-PCM water with SMD's radii, with def2-SVP on H to F, def2-TZVP on heavier atoms (less the main groups' f functions), and diffuse functions on N, chalcogens and halogens. They were ranked by their free energy in ωB97M-V, the main method, less 8 kJ/mol for each bound water, which is our estimate of its gain from outer waters. The lowest was given outer waters, as were any close second and any likely form with one or two more bound waters, which may last only among outer ones. The lowest of those was then taken, by that method and the potential's vibrations, or by DFT's own where those were in doubt. It's used in every method. The model with no outer waters uses the form from which that cluster was begun, which needn't be its own lowest. Except under its clusters, a species is described below as it is with no outer waters.", "outer_waters": "The learned potential searched about 250 arrangements of the outer waters on that form, and B3LYP-D4 relaxed the whole of the likeliest cluster in which the solute keeps its protons and ligands. Its vibrations are from one-sided differences of DFT's forces, less the potential's estimate of their anharmonic error. A solute X has the chemical potential of X(H₂O)₁₂, less that of (H₂O)₁₂ at a twelfth of the liquid's concentration. One minimum so stands for the liquid's many arrangements. Bound waters may come off as it relaxes, which leaves more than 12 outer ones, and those further ones are subtracted at water's own chemical potential. The solute's conformation isn't searched again among the waters, so it may keep an inner hydrogen bond that they would really open. A free ligand, or an ion with only water's ligands, usually has the mean of two or three independent searches. Any CCSD(T) value with outer waters is ωB97M-V's, plus what CCSD(T) changes in the reaction without them, in which each proton is for this counted as H₃O⁺ less H₂O. There is none if a species has another form among the waters.", "free_energies": "All methods share the terms for nuclear motion: a rigid rotor with B3LYP-D4's unscaled harmonic vibrations, from differences of its forces, with Grimme's free-rotor entropy for modes under about 100 cm⁻¹. Small imaginary wavenumbers, which waters' nearly free turns often give, count as real. The terms include the spin's multiplicity and the symmetry number, which for a complex and its clusters is that of its donors on the nearest ideal polyhedron, halved if it's chiral and its ligand isn't. A linear complex has the whole molecule's, if that is larger. Other forms, conformers and orbital degeneracy aren't counted. Solutes are at 1 mol/L, and water is the pure liquid.", "energies": "Final energies are single points by PySCF, in the def2-TZVPD basis with density fitting, in SMD's continuum of water at 25 °C, with SMD18's radii for Br and I and at least 2 Å for each metal. Elements past Kr have def2's scalar-relativistic core potentials, and there is no other relativity, no spin–orbit coupling and no counterpoise correction. The second continuum is C-PCM, with 1.2 times the van der Waals radii (1.32 Å for H, and at least 2.4 Å for metals) and no surface tensions. The values in a vacuum are on the same structures. There most ions with two or more negative charges don't bind their last electrons, which only the basis holds in. Open shells are unrestricted. Several fillings of the centre's open shell were tried where its levels lie close.", "water": "With outer waters, a water molecule's chemical potential is the step from (H₂O)₁₂ to (H₂O)₁₃, by the means of about 16 searches of each. Without them, it's that of one molecule in the continuum, at 55.34 mol/L.", "protons": "With outer waters, the proton's chemical potential is calculated, as the step from (H₂O)₁₂ to H⁺(H₂O)₁₂. Without them it isn't calculated: its hydration free energy is −1112.5 kJ/mol, which Tissandier and colleagues derived from measurements (as given by Kelly, Cramer and Truhlar, J. Phys. Chem. B 111, 408).", "properties": "Charges, spins and Wiberg's bond orders are of ωB97M-V's orbitals in SMD, in intrinsic atomic orbitals that are built on the free atoms' Hartree–Fock orbitals. The frontier levels are that calculation's too, where the lowest empty one is often a diffuse state, and the dipole is about the centre of mass.", "tests": "Of 464 species that were searched again with twice the starts, 13 came out over 14 kJ/mol lower with outer waters, which is 2.5 powers of ten in a constant, and 13 as much higher. The largest fall was 25 kJ/mol. Of 925 searches of outer waters on ions that had several, 1 ended over 25 kJ/mol above their middle one, or the lower of two. Such a stray is left out, but wouldn't be noticed in a complex with a ligand, which nearly always has only one. In 189 reactions with no outer waters, ωB97M-V/def2-QZVPPD was 2.9 kJ/mol from the main method on average (4.2% of their free energies' mean size). In 189 reactions with no outer waters, ωB97M-V by Psi4 was 0.9 kJ/mol from the main method on average (1.3% of their free energies' mean size).", "runs": "The runs below include those on rival forms, whose warnings needn't apply to the forms that are used."}, "results": [{"model": "with 12 outer waters", "equation": "[Cr(C₂H₈NO)(OH)(H₂O)₄]³⁺ ⇌ [Cr(C₂H₆NO)(H₂O)₄]²⁺ + H₂O + H⁺", "known_error": "Against 183 pKa values of complexes and oxoacids that were measured, or follow from measured constants, ωB97M-V's values with 12 outer waters were 1.6 powers of ten off on average (26% of their mean size), with a mean error of −0.3. The other methods' average misses were: PBE0-D3(BJ) 2.2, r²SCAN-D4 2.6, CCSD(T) 2.1 (on 81). Between like-charged cases that differ only in the ion or the ligand, the 1548 changes were off by 55% of their measured mean size, and 90% of the 1221 of a power of ten or more had the right sign. Within one oxidation state, the 563 changes were off by 80% of their measured mean size, and 85% of the 362 of a power of ten or more had the right sign. The check of ωB97M-V, whose marks were 2 powers of ten, 50% and 85%, was missed. For the 15 with this case's charges, the mean error was −0.6, with a standard deviation of 1.4. For the 7 with this ion, the mean error was −0.6, with a standard deviation of 1.5. Too few have this ligand to give an error for those.", "scatter": "Independent searches of one solute's outer waters scatter by about 6 kJ/mol, which here is a standard deviation of about 1.4 in the value.", "pKa": {"ωB97M-V": 0.8, "PBE0-D3(BJ)": -1.5, "r²SCAN-D4": -1.4}, "agreement": "The 3 methods differ in sign, and span 2.3. They share the structures and the model of the water, whose errors aren't in that spread."}, {"model": "with no outer waters", "equation": "[Cr(C₂H₈NO)(OH)(H₂O)₄]³⁺ ⇌ [Cr(C₂H₆NO)(H₂O)₄]²⁺ + H₂O + H⁺", "known_error": "Against 184 pKa values of complexes and oxoacids that were measured, or follow from measured constants, ωB97M-V's values with no outer waters were 3.7 powers of ten off on average (61% of their mean size), with a mean error of −1.6. The other methods' average misses were: PBE0-D3(BJ) 3.7, r²SCAN-D4 3.6, LC-ωPBE-D3(BJ) 3.8, CCSD(T) 4.3 (on 98). Between like-charged cases that differ only in the ion or the ligand, the 1583 changes were off by 91% of their measured mean size, and 87% of the 1256 of a power of ten or more had the right sign. Within one oxidation state, the 564 changes were off by 118% of their measured mean size, and 85% of the 363 of a power of ten or more had the right sign. The check of ωB97M-V, whose marks were 2 powers of ten, 50% and 85%, was missed. For the 15 with this case's charges, the mean error was −6.8, with a standard deviation of 3.8. For the 7 with this ion, the mean error was −4.5, with a standard deviation of 3.0. Too few have this ligand to give an error for those.", "pKa": {"ωB97M-V": -4.6, "PBE0-D3(BJ)": -2.0, "r²SCAN-D4": -3.0, "LC-ωPBE-D3(BJ)": -2.3}, "agreement": "The 4 methods agree in sign, and span 2.6, or 57% of ωB97M-V's value. They share the structures and the model of the water, whose errors aren't in that spread.", "in_another_continuum": {"ωB97M-V in C-PCM": -8.2}}], "free_energy's_parts_kJ_per_mol": {"ωB97M-V energy in a vacuum": 329.4, "ωB97M-V SMD solvation": 842.3, "the protons' cited hydration": -1112.5, "B3LYP-D4 nuclear motion, with spin and symmetry": -85.3, "total with no outer waters": -26.1, "ωB97M-V change to the model with outer waters": 30.5, "total with 12 outer waters": 4.4}, "species": [{"species": "[Cr(C₂H₈NO)(OH)(H₂O)₄]³⁺", "spin": "quartet", "spins_tried": ["quartet"], "ωB97M-V_⟨S²⟩": 3.766, "coordination_number": 6, "shape": "octahedral", "opposite_each_other": ["H₂O and H₂O", "H₂O and OH", "H₂O and alcohol OH of C₂H₈NO"], "bonds_to_the_centre": [{"donor": "alcohol OH of C₂H₈NO", "B3LYP-D4_lengths_Å": [2.013], "ωB97M-V_bond_orders": [0.34]}, {"donor": "OH", "B3LYP-D4_lengths_Å": [1.867], "ωB97M-V_bond_orders": [0.65]}, {"donor": "H₂O", "B3LYP-D4_lengths_Å": [2.014, 2.019, 2.024, 2.067], "ωB97M-V_bond_orders": [0.34, 0.34, 0.33, 0.27]}], "ωB97M-V_charges_e": {"Cr": 1.58, "C₂H₈NO": 1.11, "H₂O, on average": 0.2, "OH": -0.47}, "ωB97M-V_spin_on_the_centre": 2.91, "the_ligands'_movable_protons_are_on": {"amine N": 1, "alcohol O, bound to the centre": 1}, "most_positive_proton": {"on": "O", "ωB97M-V_charge_e": 0.45, "B3LYP-D4_bond_length_Å": 0.974}, "ωB97M-V_levels_eV": {"highest filled": -10.709, "lowest empty": -0.069}, "ωB97M-V_dipole_D": 5.24, "ωB97M-V_SMD_solvation_energy_kJ_per_mol": -1784.1, "B3LYP-D4_zero_point_energy_kJ_per_mol": 601.4, "symmetry_number": 1, "searched": {"relaxations by the learned potential": 352, "constitutions ranked by DFT": 20, "forms that DFT began to relax": 9}, "other_forms": [{"form": "[Cr(C₂H₇NO)(H₂O)₅]³⁺", "spin": "quartet", "shape": "octahedral", "donors": {"alcohol O of C₂H₇NO": 1, "H₂O": 5}, "the_ligands'_movable_protons_are_on": {"amine N": 1}, "free_energy_above_it_with_no_outer_waters_kJ_per_mol": {"ωB97M-V": -2.2, "PBE0-D3(BJ)": -0.1, "r²SCAN-D4": -4.2, "LC-ωPBE-D3(BJ)": -0.6}}, {"form": "[Cr(C₂H₇NO)(H₂O)₄]³⁺", "spin": "quartet", "shape": "octahedral", "donors": {"amine N of C₂H₇NO": 1, "alcohol OH of C₂H₇NO": 1, "H₂O": 4}, "the_ligands'_movable_protons_are_on": {"alcohol O, bound to the centre": 1}, "free_energy_above_it_with_no_outer_waters_kJ_per_mol": {"ωB97M-V": -0.5, "PBE0-D3(BJ)": 1.7, "r²SCAN-D4": 7.1, "LC-ωPBE-D3(BJ)": -3.8}}], "B3LYP-D4_harmonic_wavenumbers_cm⁻¹": "43i 16i 72 107 117 123 138 157 172 179 183 192 205 216 235 243 285 295 341 359 365 386 399 421 430 434 458 490 500 503 522 596 675 719 731 744 820 835 887 962 1001 1077 1132 1152 1269 1337 1382 1403 1423 1443 1443 1530 1576 1588 1588 1591 1592 1632 2786 3100 3103 3164 3171 3452 3513 3711 3713 3717 3730 3736 3776 3782 3788 3793 3803", "B3LYP-D4_atoms_Å": "Cr 0.000 0.000 0.000; N -0.832 3.200 1.879; C 0.576 3.484 1.473; C 0.863 3.052 0.047; O 1.166 1.639 -0.061; H -0.939 3.221 2.901; H -1.475 3.903 1.494; H 0.744 4.565 1.571; H 1.244 2.963 2.172; H 0.014 3.242 -0.622; H 1.739 3.595 -0.329; O 0.574 -0.359 1.907; O -1.506 0.916 0.616; O -0.465 0.308 -1.940; O 1.648 -1.098 -0.593; O -1.038 -1.725 -0.057; H 2.088 1.471 0.200; H 1.085 0.351 2.337; H -0.137 -0.594 2.528; H -2.137 1.152 -0.083; H -1.155 2.256 1.509; H -0.729 -0.471 -2.461; H 0.185 0.796 -2.475; H 2.343 -1.266 0.066; H 2.101 -0.830 -1.411; H -0.534 -2.552 0.040; H -1.813 -1.791 0.527", "forms_compared_with_outer_waters": {"about": "Each is from its own search, and as DFT left it. Their free energies are by ωB97M-V and B3LYP-D4's vibrations, since the learned potential's were in doubt here.", "forms": [{"form": "[Cr(C₂H₈NO)(OH)(H₂O)₄]³⁺", "spin": "quartet", "shape": "octahedral", "donors": {"alcohol OH of C₂H₈NO": 1, "H₂O": 4, "OH": 1}, "the_ligands'_movable_protons_are_on": {"amine N": 1, "alcohol O, bound to the centre": 1}, "free_energy_kJ_per_mol": 0}, {"form": "[Cr(C₂H₇NO)(H₂O)₅]³⁺", "spin": "quartet", "shape": "octahedral", "donors": {"alcohol O of C₂H₇NO": 1, "H₂O": 5}, "the_ligands'_movable_protons_are_on": {"amine N": 1}, "free_energy_kJ_per_mol": 4}]}, "its_clusters_with_outer_waters": [{"hydrogen_bonds_given_to_the_outer_waters": 10, "hydrogen_bonds_taken_from_them": 1, "ωB97M-V_charge_on_them_e": 0.77, "B3LYP-D4_bonds_to_the_centre_Å": {"alcohol OH of C₂H₈NO": [2.004], "OH": [1.91], "H₂O": [2.003, 2.013, 2.02, 2.05]}, "ωB97M-V_chemical_potential_less_that_with_no_outer_waters_kJ_per_mol": -65.8}], "the_first_cluster's_B3LYP-D4_atoms_Å": "Cr 0.000 0.000 0.000; N -0.657 2.713 2.345; C 0.434 3.511 1.712; C 0.795 2.974 0.338; O 1.156 1.592 0.382; H -0.275 2.003 2.979; H -1.300 3.316 2.903; H 0.087 4.548 1.607; H 1.300 3.498 2.386; H -0.051 3.074 -0.353; H 1.642 3.550 -0.062; O 0.095 -0.611 1.923; O -1.585 0.978 0.423; O -0.122 0.476 -1.942; O 1.727 -1.045 -0.356; O -1.017 -1.678 -0.451; H 2.142 1.466 0.591; H 0.740 -0.120 2.514; H -0.788 -0.579 2.361; H -2.101 1.244 -0.361; H -1.206 2.185 1.620; H -1.044 0.742 -2.197; H 0.516 1.164 -2.302; H 2.255 -1.230 0.462; H 2.360 -0.587 -0.968; H -0.517 -2.498 -0.313; H -1.951 -1.829 -0.076; O -2.347 4.451 3.817; H -3.295 4.310 3.666; H -2.243 4.383 4.780; O 0.272 1.579 5.495; H -0.647 1.286 5.382; H 0.222 2.548 5.465; O 1.689 2.107 -2.937; H 2.460 1.609 -2.570; H 1.724 2.979 -2.515; O -4.670 -0.689 -1.657; H -4.846 -1.331 -2.364; H -5.529 -0.272 -1.483; O 1.848 0.573 3.508; H 1.330 0.935 4.270; H 2.257 1.342 3.081; O 3.682 1.303 0.842; H 3.961 1.962 1.526; H 3.747 0.418 1.264; O 3.521 0.462 -1.751; H 3.837 0.879 -0.917; H 4.304 0.094 -2.187; O 4.300 3.138 2.761; H 4.392 2.735 3.639; H 3.571 3.771 2.859; O -2.592 -0.313 2.478; H -2.391 0.297 1.711; H -3.008 0.232 3.163; O 3.285 -1.232 1.876; H 3.879 -1.954 2.133; H 2.854 -0.917 2.694; O -3.415 -2.033 0.459; H -3.383 -1.471 1.264; H -3.954 -1.538 -0.199; O -2.702 1.174 -2.197; H -3.036 1.877 -2.774; H -3.432 0.517 -2.106"}, {"species": "[Cr(C₂H₆NO)(H₂O)₄]²⁺", "spin": "quartet", "spins_tried": ["quartet"], "ωB97M-V_⟨S²⟩": 3.771, "coordination_number": 6, "shape": "octahedral", "opposite_each_other": ["H₂O and H₂O", "H₂O and alcohol O of C₂H₆NO", "H₂O and amine N of C₂H₆NO"], "bonds_to_the_centre": [{"donor": "alcohol O of C₂H₆NO", "B3LYP-D4_lengths_Å": [1.862], "ωB97M-V_bond_orders": [0.7]}, {"donor": "amine N of C₂H₆NO", "B3LYP-D4_lengths_Å": [2.06], "ωB97M-V_bond_orders": [0.42]}, {"donor": "H₂O", "B3LYP-D4_lengths_Å": [2.027, 2.029, 2.059, 2.079], "ωB97M-V_bond_orders": [0.32, 0.32, 0.28, 0.25]}], "ωB97M-V_charges_e": {"Cr": 1.51, "C₂H₆NO": -0.24, "H₂O, on average": 0.18}, "ωB97M-V_spin_on_the_centre": 2.94, "most_positive_proton": {"on": "O", "ωB97M-V_charge_e": 0.447, "B3LYP-D4_bond_length_Å": 0.973}, "ωB97M-V_levels_eV": {"highest filled": -9.647, "lowest empty": 0.337}, "ωB97M-V_dipole_D": 9.18, "ωB97M-V_SMD_solvation_energy_kJ_per_mol": -911.0, "B3LYP-D4_zero_point_energy_kJ_per_mol": 500.0, "symmetry_number": 1, "searched": {"relaxations by the learned potential": 176, "constitutions ranked by DFT": 20, "forms that DFT began to relax": 9}, "other_forms": [{"form": "[Cr(C₂H₇NO)(OH)(H₂O)₃]²⁺", "spin": "quartet", "shape": "octahedral", "donors": {"amine N of C₂H₇NO": 1, "alcohol OH of C₂H₇NO": 1, "H₂O": 3, "OH": 1}, "the_ligands'_movable_protons_are_on": {"alcohol O, bound to the centre": 1}, "free_energy_above_it_with_no_outer_waters_kJ_per_mol": {"ωB97M-V": 5.0, "PBE0-D3(BJ)": 7.1, "r²SCAN-D4": 8.6, "LC-ωPBE-D3(BJ)": 5.4}}, {"form": "[Cr(C₂H₇NO)(OH)(H₂O)₄]²⁺", "spin": "quartet", "shape": "octahedral", "donors": {"alcohol O of C₂H₇NO": 1, "OH": 1, "H₂O": 4}, "the_ligands'_movable_protons_are_on": {"amine N": 1}, "free_energy_above_it_with_no_outer_waters_kJ_per_mol": {"ωB97M-V": 12.8, "PBE0-D3(BJ)": 10.5, "r²SCAN-D4": 4.5, "LC-ωPBE-D3(BJ)": 17.2}}], "B3LYP-D4_harmonic_wavenumbers_cm⁻¹": "71i 81 89 108 122 137 151 166 170 178 179 190 226 281 318 359 376 408 415 444 452 457 461 480 550 584 666 676 681 701 711 878 903 1014 1028 1068 1127 1185 1269 1304 1361 1400 1451 1463 1574 1577 1579 1588 1592 2989 3062 3072 3134 3460 3530 3723 3724 3726 3730 3798 3801 3801 3802", "B3LYP-D4_atoms_Å": "Cr 0.000 0.000 0.000; N 1.498 0.593 1.283; C 1.469 2.082 1.314; C 1.140 2.534 -0.102; O 0.041 1.770 -0.575; H 2.398 0.260 0.920; H 1.404 0.202 2.225; H 2.424 2.491 1.677; H 0.669 2.382 2.005; H 2.021 2.388 -0.758; H 0.888 3.608 -0.117; O 1.384 -0.535 -1.384; O -1.376 0.415 1.430; O 0.069 -1.958 0.697; O -1.496 -0.571 -1.294; H 1.433 0.015 -2.185; H 1.401 -1.463 -1.675; H -2.025 -0.273 1.657; H -1.867 1.248 1.325; H 0.092 -2.096 1.659; H -0.611 -2.563 0.354; H -2.380 -0.200 -1.128; H -1.318 -0.432 -2.241", "forms_compared_with_outer_waters": {"about": "Each is from its own search, and as DFT left it. Their free energies are by ωB97M-V and the learned potential's vibrations, and are unsure by about 10 kJ/mol. ", "forms": [{"form": "[Cr(C₂H₆NO)(H₂O)₄]²⁺", "spin": "quartet", "shape": "octahedral", "donors": {"amine N of C₂H₆NO": 1, "alcohol O of C₂H₆NO": 1, "H₂O": 4}, "free_energy_kJ_per_mol": 0}, {"form": "[Cr(C₂H₇NO)(OH)(H₂O)₃]²⁺", "spin": "quartet", "shape": "octahedral", "donors": {"amine N of C₂H₇NO": 1, "alcohol OH of C₂H₇NO": 1, "H₂O": 3, "OH": 1}, "the_ligands'_movable_protons_are_on": {"alcohol O, bound to the centre": 1}, "free_energy_kJ_per_mol": 17}, {"form": "[Cr(C₂H₇NO)(OH)(H₂O)₄]²⁺", "spin": "quartet", "shape": "octahedral", "donors": {"alcohol O of C₂H₇NO": 1, "OH": 1, "H₂O": 4}, "the_ligands'_movable_protons_are_on": {"amine N": 1}, "free_energy_kJ_per_mol": 17}]}, "its_clusters_with_outer_waters": [{"hydrogen_bonds_given_to_the_outer_waters": 9, "hydrogen_bonds_taken_from_them": 3, "ωB97M-V_charge_on_them_e": 0.51, "B3LYP-D4_bonds_to_the_centre_Å": {"alcohol O of C₂H₆NO": [1.919], "amine N of C₂H₆NO": [2.061], "H₂O": [2.014, 2.018, 2.036, 2.051]}, "ωB97M-V_chemical_potential_less_that_with_no_outer_waters_kJ_per_mol": -51.3}], "the_first_cluster's_B3LYP-D4_atoms_Å": "Cr 0.000 0.000 0.000; N 1.369 0.741 1.351; C 1.166 2.210 1.399; C 0.916 2.677 -0.027; O -0.035 1.810 -0.635; H 2.315 0.521 1.026; H 1.264 0.330 2.294; H 2.030 2.720 1.852; H 0.282 2.402 2.024; H 1.864 2.657 -0.599; H 0.541 3.714 -0.034; O 1.475 -0.426 -1.309; O -1.457 0.347 1.346; O 0.250 -1.910 0.702; O -1.408 -0.631 -1.329; H 1.427 0.162 -2.110; H 1.558 -1.370 -1.633; H -2.031 -0.422 1.595; H -2.088 1.085 1.119; H -0.057 -2.145 1.623; H -0.091 -2.605 0.102; H -2.360 -0.402 -1.132; H -1.268 -0.419 -2.302; O -0.661 -2.444 3.141; H -0.579 -3.344 3.494; H -1.616 -2.304 2.944; O -3.299 2.136 0.616; H -2.962 2.644 -0.175; H -3.750 2.766 1.198; O -2.170 3.091 -1.607; H -2.584 2.538 -2.302; H -1.352 2.597 -1.324; O -1.173 -2.893 -4.354; H -1.945 -3.342 -4.731; H -1.139 -3.186 -3.419; O -1.238 -0.181 -3.922; H -2.122 0.247 -3.982; H -1.321 -1.119 -4.218; O 0.910 -0.350 4.068; H 0.300 -1.085 3.836; H 0.364 0.279 4.563; O -3.971 0.035 -0.974; H -4.609 -0.628 -0.670; H -3.957 0.750 -0.294; O -3.070 -1.708 2.103; H -3.862 -1.453 2.601; H -3.389 -2.272 1.380; O 0.903 1.417 -3.185; H 0.472 1.743 -2.358; H 0.191 0.897 -3.617; O -1.004 -3.329 -1.483; H -1.375 -2.418 -1.424; H -1.697 -3.938 -1.188; O 1.672 -2.948 -2.126; H 0.757 -3.267 -1.973; H 1.807 -3.017 -3.084; O -3.505 1.274 -3.400; H -4.271 1.541 -3.931; H -3.868 0.794 -2.621"}], "run_times": ["a search by a learned potential (OrbMol-v2, with a cheap continuum), with single points and forces by B3LYP-D4 in C-PCM water in PySCF, 3 runs (26 to 30 atoms): 775 to 1,050 s each on 8 vCPUs (AMD EPYC).", "relaxation of the likeliest forms by B3LYP-D4 in C-PCM water, in PySCF, 2 runs (26 to 27 atoms): 1,101 to 1,307 s each on 16 vCPUs (AMD EPYC).", "a search by a learned potential (OrbMol-v2, with a cheap continuum), with single points by B3LYP-D4 in C-PCM water in PySCF (3 atoms): 18 s on 8 vCPUs (AMD EPYC).", "relaxation of the likeliest forms by B3LYP-D4 in C-PCM water, in PySCF (3 atoms): 17 s on 4 vCPUs (AMD EPYC).", "vibrations by B3LYP-D4 in C-PCM water, in PySCF (3 atoms): 5 s on 4 vCPUs (AMD EPYC).", "def2-TZVPD single points in PySCF, in four functionals in SMD water, and in ωB97M-V also in C-PCM and a vacuum, 9 runs (3 to 27 atoms): 11 to 1,796 s each on 4 vCPUs (AMD EPYC).", "vibrations by B3LYP-D4 in C-PCM water, in PySCF, 6 runs (23 to 27 atoms): 704 to 1,088 s each on 16 vCPUs (AMD EPYC, Intel Xeon).", "a search of outer waters by a learned potential (OrbMol-v2, with a cheap continuum), 5 runs (59 to 63 atoms): 649 to 1,854 s each on 32 vCPUs (AMD EPYC, Intel Xeon).", "relaxation with outer waters by B3LYP-D4 in C-PCM water, in PySCF, 3 runs (62 to 63 atoms): 1,465 to 1,943 s each on 32 vCPUs (AMD EPYC, Intel Xeon).", "def2-TZVPD single points in PySCF, in three functionals in SMD water, 5 runs (59 to 63 atoms): 1,252 to 1,585 s each on 32 vCPUs (AMD EPYC, Intel Xeon).", "vibrations with outer waters by B3LYP-D4 in C-PCM water, in PySCF, 14 runs (59 to 63 atoms): 1,805 to 3,477 s each on 32 vCPUs (AMD EPYC, Intel Xeon).", "relaxation with outer waters by B3LYP-D4 in C-PCM water, in PySCF, 2 runs (59 atoms): 1,635 to 1,722 s each on 16 vCPUs (AMD EPYC)."]}